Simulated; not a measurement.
{"step": "Ti(C2H5)CpCl2* → Ti(C2H4)CpCl2* + H*", "abbreviations": {"Cp": "cyclopentadienyl, C5H5"}, "face": "Al₃Ti(110)", "about": "Part of a network of reactions for the thermal atomic layer deposition of Al3Ti on itself. The slab was cut from the crystal at rev-vdW-DF2's lattice (a = 3.833, c = 8.610 Å), and is 8.1 Å thick, with its lowest 57% of atoms held and Al outermost. In rev-vdW-DF2 it had the lowest surface energy of 23 endings of 9 low-index faces that aren't polar, each in its smallest cell, at chemical potentials midway between those of the film's equilibria with its two neighbouring solids. In rev-vdW-DF2's tests of this slab with Cl, CO and an adatom, a finer k-mesh than the energies' moved an energy of adsorption by up to 0.03 eV (1.9%), a wider cell (where the site was the same) by 0.007 eV (0.5%), and more held layers by 0.07 eV (4.5%), where the percentages are of those energies' mean size.", "method": "Plane-wave PAW DFT in our DFT code. rev-vdW-DF2 made the structures and vibrations, from starts that learned potentials proposed, and r²SCAN+rVV10, optB88-vdW and RPBE are single points on those structures. optB88-vdW is close kin to rev-vdW-DF2, so their agreement shows little, and RPBE has no dispersion, so it binds large fragments too weakly. A star marks what is adsorbed. Each fragment is alone in its cell on a clean face, where a film that grows is crowded and rough. Energies are electronic, with no zero-point energy unless they say so. The slab is Al88Ti24, with its lowest 64 atoms held, in a cell of 1.87 nm² by 27.5 Å, with a dipole correction. Its k-mesh is 2×2 shifted for structures and 2×2 shifted for energies, which are extrapolated from a Gaussian smearing of 0.2 eV. Each energy had a search for lower electronic states. rev-vdW-DF2's also tested for a magnet, and the other methods have spin only where it found one. Wavenumbers are with the slab held still, so by the reduced mass the stretch of a bond to one of its atoms is too low, by up to about half where that atom is much the lighter. Reactants and products are each at their lowest found, and apart, from runs that aren't among those timed here. Atoms count as bonded within 1.22 times the sum of their covalent radii plus 0.1 Å, and hollows of different stacking aren't told apart.", "search": "The learned potential PET-MAD began 18 scans and 40 guesses with the bonds half made, and refined the lowest, which it also tried at 24 other places. Another learned potential climbed from 32 copies of the lowest tops. A second search began from a low pose of Ti(C2H5)CpCl2* that DFT had relaxed, and DFT also tried pulling that apart. DFT tried 2 of the lowest paths, and a lower one may exist. Moves between sites and conformers are taken to be faster than the step. One calculator jumped between all these structures, which is the likely cause of any warning on its trajectory's energy.", "known_errors": ["Against 15 barriers of small molecules on Ru, Rh, Ir and NiAl, derived from measurements (three are those of functionals that match molecular beams, one of them RPBE), the mean absolute error was 0.41 eV (46% of the mean size) in rev-vdW-DF2, 0.50 (55%) in r²SCAN+rVV10, 0.35 (39%) in optB88-vdW and 0.16 (18%) in RPBE. On average rev-vdW-DF2 put the 7 from the gas 0.56 eV (77%) too low, the 5 splittings on the surface 0.29 eV (31%) too low and the 3 recombinations 0.28 eV (22%) too high. In rev-vdW-DF2, 29 differences between them of over 0.2 eV (0.87 on average) were 58% off, and 86% had the right sign. So rev-vdW-DF2 missed our pass mark (0.2 eV and 25%, with differences under 50% off and 85% right in sign). RPBE met it. Trends between faces are barely tested. No measured case had a halogen, a precursor or a large ligand, or was on Mo or a silicide.", "In all 26 whole reactions that were checked against tabulated enthalpies (of metal halides, carbonyls and RuO₄), all four methods put the way from the gaseous precursor to the film too far uphill, by a mean 1.6 to 1.9 eV a molecule (47% to 57% of the mean size). Their spread doesn't show this error, and how it's shared among the steps is unknown.", "A random 162 steps were searched again on PET-MAD alone, about three times as hard and from another seed. In rev-vdW-DF2 its top was over 0.1 eV lower (about 14% of a typical barrier) in 24, and that much higher in 11. Only 10 of the lower ones were converged saddles that lead to the products, and those were at most 0.5 eV lower.", "As a test of the program alone, VASP made r²SCAN+rVV10 single points on the same structures for 1099 steps of smaller fragments without spin. Its barriers differed from our DFT code's by a mean 0.004 eV (0.6% of their mean size), and by at most 0.03."], "outcome": "The top is a saddle that was converged on DFT's forces, with a negative curvature along its mode. DFT relaxations from its two sides gave the structures before and after it. Those could stop at 0.05 eV/Å, so either may be a shelf and no true minimum.", "top_above_the_reactants_eV": {"rev-vdW-DF2": 0.88, "r²SCAN+rVV10": 0.91, "optB88-vdW": 0.87, "RPBE": 0.81, "range": "0.10 eV, 12% of their mean size (0.04 eV without RPBE)"}, "reaction_energy_eV": {"rev-vdW-DF2": 0.46, "r²SCAN+rVV10": 0.49, "optB88-vdW": 0.47, "RPBE": 0.65, "range": "0.19 eV, 37% of their mean size (0.03 eV without RPBE)", "signs": "agree"}, "rates": {"about": "By transition-state theory, at kT/h over the highest in free energy of the top and the two sides, with no tunnelling, diffusion or count of equivalent paths. Where two fragments meet, a constant is per site, and is to be multiplied by both coverages. The adsorbate's atoms vibrate harmonically on a rigid slab, with imaginary modes and those under 50 cm⁻¹ raised to that, which understates the entropy of what is loosely bound.", "°C": [200, 300, 400], "forward": {"rev-vdW-DF2_zero_point_change_to_the_top_eV": -0.07, "rev-vdW-DF2_prefactor_over_the_top_at_300_°C_per_s": "2.7e+12", "log10_rate_constant_per_s": {"rev-vdW-DF2": [3.8, 5.3, 6.4], "r²SCAN+rVV10": [3.5, 5.0, 6.2], "optB88-vdW": [3.9, 5.4, 6.5], "RPBE": [4.5, 5.9, 6.9], "range": [1.0, 0.9, 0.7], "range_without_RPBE": [0.4, 0.4, 0.3]}}, "backward": {"rev-vdW-DF2_zero_point_change_to_the_top_eV": 0.09, "rev-vdW-DF2_prefactor_over_the_top_at_300_°C_per_s": "1.7e+13", "log10_rate_constant_per_s": {"rev-vdW-DF2": [7.8, 8.8, 9.5], "r²SCAN+rVV10": [7.9, 8.8, 9.5], "optB88-vdW": [8.0, 9.0, 9.6], "RPBE": [10.6, 11.0, 11.4], "range": [2.8, 2.2, 1.9], "range_without_RPBE": [0.2, 0.2, 0.1]}}}, "in_rev-vdW-DF2": {"apart": {"Ti(C2H5)CpCl2*": "Ti to 4 Al and 1 Ti; C to 1 Al (×3); Cl to 1 Al (×2)", "Ti(C2H4)CpCl2*": "Ti to 4 Al and 1 Ti; C to 1 Al (×3); Cl to 1 Al (×2)", "H*": "H to 2 Al and 1 Ti"}, "along_the_path": {"before": {"eV_against_the_top_on_the_structures_mesh": -0.55, "parting_C5–H6_Å": 1.15, "bonded": "Ti to 1 Al; Cl to 1 Al (×2)"}, "top": {"eV_against_the_top_on_the_structures_mesh": 0.0, "parting_C5–H6_Å": 1.78, "bonded": "Ti to 1 Al; Cl to 1 Al (×2)"}, "after": {"eV_against_the_top_on_the_structures_mesh": -0.13, "parting_C5–H6_Å": 2.49, "bonded": "Ti to 1 Al; H to 1 Ti; Cl to 1 Al (×2)"}}, "at_the_top": {"bonds_to_the_slab_Å": {"Ti1–Al(s)": [2.9], "Cl19–Al(s)": [2.36], "Cl20–Al(s)": [2.31]}, "own_bonds_Å": {"Ti1–C2": 2.29, "Ti1–C5": 2.43, "C2–C5": 1.39, "Ti1–H6": 1.89, "Ti1–C9": 2.38, "Ti1–C11": 2.4, "C9–C11": 1.42, "Ti1–C13": 2.41, "C11–C13": 1.42, "Ti1–C15": 2.4, "C13–C15": 1.42, "Ti1–C17": 2.38, "C9–C17": 1.42, "C15–C17": 1.43, "Ti1–Cl19": 2.59, "Ti1–Cl20": 2.54}, "bader_charge_e": -1.04, "bader_charges_e": {"Ti1": 1.5, "C2": -0.2, "C5": -0.12, "C9": -0.12, "C11": -0.12, "C13": -0.12, "C15": -0.18, "C17": -0.15, "Cl19": -0.79, "Cl20": -0.79}, "work_function_eV": {"clean": 4.31, "with_it": 3.97}, "moment_of_the_cell_μB": 0.15, "largest_move_of_a_slab_atom_Å": 0.12, "wavenumbers_cm-1": "684i 43 49 53 77 83 119 137 159 163 179 201 212 232 238 267 282 302 329 366 441 577 586 593 757 794 809 818 828 829 835 853 890 909 965 981 1007 1013 1058 1062 1128 1183 1207 1244 1252 1361 1368 1385 1425 1430 1468 2976 3041 3085 3101 3118 3129 3146 3156 3167", "structure_Å": "Ti1 0.00 0.00 2.55; C2 1.86 -0.02 3.90; H3 1.80 0.91 4.47; H4 1.82 -0.95 4.46; C5 2.43 -0.01 2.63; H6 1.34 0.01 1.22; H7 2.88 -0.91 2.21; H8 2.85 0.94 2.26; C9 -1.23 1.09 4.28; H10 -0.85 2.03 4.68; C11 -0.91 -0.21 4.76; H12 -0.29 -0.44 5.62; C13 -1.60 -1.15 3.95; H14 -1.57 -2.23 4.06; C15 -2.33 -0.44 2.96; H16 -3.02 -0.88 2.25; C17 -2.09 0.95 3.17; H18 -2.49 1.77 2.57; Cl19 0.61 2.51 2.34; Cl20 0.58 -2.47 2.39; Al(s) -1.41 -0.42 0.05; Al(s) 1.27 2.89 0.11; Al(s) 0.74 -2.22 0.09"}}, "notes": ["Whatever has over nine atoms other than H is in a wider cell than the rest. Each energy is taken against its own cell's clean slab."], "doubts": ["Some of these results are doubtful; see the notes after them."], "notes_on_the_results": {"doubts": ["Ti(C2H5)CpCl2* is 0.31 eV higher in rev-vdW-DF2 in the lowest pose found with no bond past the usual limit.", "The top has a moment in r²SCAN+rVV10 that differs from rev-vdW-DF2's by over 2 μB, so that energy may include the slab's own magnetism."]}, "run_times": ["a search for a fragment's poses with the learned potential PET-MAD (132 atoms): 1,024 s on 16 vCPUs (AMD EPYC).", "a search for a step's saddles with the learned potential PET-MAD, 2 runs (132 atoms): 1,425 to 1,577 s each on 16 vCPUs (AMD EPYC, Intel Xeon).", "rev-vdW-DF2 search for a saddle and its ends in our DFT code, with the learned potential PET-MAD choosing the steps, 3 runs (132 atoms): 874 to 15,880 s each on 16 vCPUs (AMD EPYC, Intel Xeon).", "rev-vdW-DF2 relaxation of a slab in our DFT code (112 atoms): 39 s on 16 vCPUs (AMD EPYC).", "rev-vdW-DF2 single point on a slab in our DFT code, with a search for lower electronic states, 3 runs (112 to 132 atoms): 21 to 203 s each on 16 vCPUs (AMD EPYC).", "r²SCAN+rVV10 single point on a slab in our DFT code, with a search for lower electronic states, 2 runs (112 to 132 atoms): 121 to 1,206 s each on 16 vCPUs (AMD EPYC, Intel Xeon).", "optB88-vdW single point on a slab in our DFT code, with a search for lower electronic states, 2 runs (112 to 132 atoms): 41 to 718 s each on 16 vCPUs (AMD EPYC, Intel Xeon).", "RPBE single point on a slab in our DFT code, with a search for lower electronic states, 2 runs (112 to 132 atoms): 27 to 159 s each on 16 vCPUs (AMD EPYC).", "searches for saddles and their ends with a learned potential, and not DFT (132 atoms): 19 s on one shared H100.", "rev-vdW-DF2 force constants of an adsorbate by finite differences in our DFT code, 4 runs (132 atoms): 915 to 3,305 s each on 16 vCPUs (AMD EPYC, Intel Xeon)."]}